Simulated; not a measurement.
{"material": "amorphous SiO₂/largely crystalline HfO₂ with an oxide layer of 50% P and 50% Yb, at 3.6×10¹⁴ cations/cm²", "family": "thinner and thicker dipole layers between amorphous silica and largely crystalline hafnia", "design": {"dopant": "P", "codopant": "Yb", "share": 50, "cations": 4}, "added_cations_1e14_per_cm2": {"P": 1.81, "Yb": 1.81}, "method": "Learned potentials made this structure. NEP89 quenched the two films, and PET-MAD relaxed them, and then, with every mass set to 25 u, melted the middle of the stack at 5000 K, held it at 3200 K for 4.5 ps, cooled it to 1400 K in 9 ps and then to 100 K, and relaxed it. r²SCAN in VASP at 420 eV (PAW, Γ point, dipole correction) then relaxed it for up to 12 steps, towards 0.12 eV/Å. Atoms tagged 0 stayed where the potentials put them, and those tagged 2 moved as one body. A threshold shift is the vacuum step of a blank, which is the same stack with a layer of HfO₂, less this stack's. The learned potential is poor for open 4f shells, so it melted Lu in place of Yb, and only the DFT relaxation tells the two apart. There Yb is trivalent, with its 4f electrons held in the core, so their levels are left out of the gap. In trials with P alone, at eight cations a cell, no chain of bonds joined the silica to the hafnia in 3 of 16 cells. The shift of such a cell is that of two separate faces with the oxide between them, and not of a bonded gate stack. Our DFT code has no PAW file of Eu, Gd or Yb with 4f in the core, so VASP calculated these cells. The undoped ones are our DFT code's. The blank's layer has as many cations as this one. What HSE06 adds to the blank is taken from a blank with eight. No cell was tested for whether bonds still join the silica to the hafnia.", "check_against_measurements": "At this dose the method failed its check. With La, Al and Y, mean shifts from the blank were 0.165 V off, where predicting no shift gives 0.166, though the three came out in the measured order. From the stack with no layer, which wasn't the check's zero, they were 0.05 V off. The measured values were interpolated or scaled from other doses, and the other elements and quantities are unchecked at this one. No measured shift was compared for P. No measured shift was compared for Yb.", "limits": "There is no silicon channel, gate metal or fixed charge, and the layer was put at the interface by hand. The potentials have no explicit long-range electrostatics. PET-MAD's energies favour large dipoles more than r²SCAN's do, so it probably exaggerates differences between layers. The slab's free faces can set its gap. The melt's height is fixed by an assumed volume for each oxide, which the added thickness mostly repeats.", "note": "This is one small glass. Its step scatters from glass to glass by 0.6 to 1.2 V, depending on the layer, so only the mean of many is a prediction. A state's shares are of its weight inside VASP's PAW spheres, and another division would give other shares.", "zero_of_the_shifts": "The blank only adds HfO₂ to HfO₂, which should shift nothing, yet its vacuum step lies 0.21 ± 0.05 V from that of the stack with no layer, for an unknown cause. So the zero of these shifts is unsure by about that much, and those from the blank were mostly more negative than the measured ones. This layer's mean shift is negative from the blank and positive from the stack with no layer, so the calculation doesn't show which way it moves a threshold.", "threshold_shift_of_all_cells_V": {"mean": -0.205, "standard_error": 0.078, "cells": 126, "mean_from_the_stack_with_no_layer": 0.014}, "r2SCAN": {"vacuum_step_hafnia_less_silica_eV": -1.532, "slab_gap_eV": 4.224, "highest_filled_state_shares": {"O": 0.87, "Si": 0.01, "Hf": 0.12, "P": 0.0, "Yb": 0.0}, "lowest_empty_state_shares": {"O": 0.15, "Si": 0.0, "Hf": 0.85, "P": 0.0, "Yb": 0.0}, "threshold_shift_V": -0.353, "largest_force_left_eV_per_angstrom": 0.076, "dopants": {"P": {"effective_coordination_number": 3.96, "oxygen_bond_angstrom": 1.531, "share_of_its_oxygens_on_Si": 0.38, "share_of_its_oxygens_on_Hf": 0.62}, "Yb": {"effective_coordination_number": 4.52, "oxygen_bond_angstrom": 2.175, "share_of_its_oxygens_on_Si": 0.6, "share_of_its_oxygens_on_Hf": 0.7}}, "Si_O_Si_bridges": 39, "oxygens_on_one_Si": 18, "O_O_bonds": 0}, "structure_from_the_learned_potentials": {"cell_angstrom": [10.5, 10.5, 29.0], "elements": "O O Si O Si Si Si O O O O Si O O O O O O O Si O Si O Si O Si Si O O Si O Si O O O O O Si O O Si O Si Si O O Si O O O O Si Si O O O Si O Si O O O O O O O O Si O Si Si O Hf O O Hf O Hf O O Hf O Hf O O O O O Hf Hf O O Hf O O O O Hf O O Hf O O O O O O O Hf Hf O O O O Hf O Hf O Hf Hf O O Hf Hf Hf O O Hf O O Hf O Hf O O O O Hf O Hf O O O O O O P O O O O Yb Yb O P O", "tags": "011100011011011010010101011011011011110001000101111110110001100010011101221111111222212112211211212112111122122121222221122211212222211122112121111111111111", "positions_angstrom": [[1.367, 3.552, 9.322], [1.396, 4.506, 11.964], [6.852, 4.893, 9.839], [4.531, 3.561, 11.393], [2.68, 0.043, 7.527], [1.785, 3.06, 7.826], [7.221, 2.867, 6.211], [3.782, 8.395, 11.023], [9.668, 9.64, 12.088], [1.906, 1.447, 7.759], [5.785, 1.194, 10.55], [4.001, 7.677, 12.471], [5.672, 4.278, 8.914], [10.326, 7.816, 14.127], [3.205, 8.147, 13.763], [3.459, 10.0, 8.873], [1.945, 1.514, 13.872], [0.466, 3.497, 6.901], [2.461, 7.602, 8.853], [1.309, 2.361, 15.132], [6.526, 1.433, 5.81], [9.645, 8.127, 12.72], [8.234, 2.994, 7.563], [7.114, 0.284, 10.534], [9.153, 5.465, 6.833], [5.026, 5.02, 11.962], [4.388, 3.315, 16.835], [6.089, 9.77, 7.044], [8.392, 1.242, 10.648], [4.952, 2.0, 11.705], [8.081, 5.749, 9.152], [0.526, 9.236, 11.224], [9.792, 3.557, 10.663], [5.876, 3.805, 6.424], [1.27, 6.97, 18.874], [8.074, 7.657, 12.619], [6.001, 5.796, 10.897], [0.893, 3.468, 10.871], [10.291, 7.312, 8.146], [7.688, 7.738, 7.621], [4.943, 3.433, 7.735], [1.212, 9.061, 16.191], [8.811, 6.591, 7.954], [9.366, 3.856, 6.681], [3.839, 0.305, 6.379], [5.795, 1.944, 13.069], [5.399, 0.698, 6.776], [1.149, 1.934, 11.362], [8.614, 2.598, 12.849], [5.629, 7.904, 12.81], [1.698, 10.016, 11.972], [9.062, 3.27, 14.274], [8.559, 2.75, 11.256], [5.242, 8.067, 8.834], [7.322, 3.647, 10.748], [10.196, 2.314, 14.936], [3.756, 8.474, 9.405], [8.5, 3.417, 5.291], [6.584, 8.789, 8.211], [3.611, 1.146, 11.865], [9.612, 4.751, 13.997], [1.533, 9.385, 7.231], [3.312, 3.668, 7.524], [7.314, 9.8, 9.26], [3.147, 9.36, 17.904], [0.505, 9.265, 9.623], [5.182, 1.82, 7.966], [0.043, 8.019, 15.768], [5.216, 4.605, 16.243], [2.084, 1.064, 12.329], [1.046, 8.33, 8.409], [0.315, 7.607, 11.677], [8.415, 9.638, 22.174], [4.917, 0.573, 23.701], [6.919, 9.774, 11.838], [1.627, 0.263, 17.975], [0.698, 6.5, 15.973], [5.242, 6.274, 17.366], [8.398, 3.986, 20.1], [6.657, 7.797, 18.083], [10.206, 3.232, 19.467], [10.163, 5.506, 21.893], [1.411, 4.386, 22.178], [3.165, 0.25, 21.89], [3.164, 5.497, 21.883], [1.143, 1.786, 19.303], [10.165, 0.255, 21.882], [7.734, 3.189, 15.207], [1.547, 5.458, 17.423], [6.665, 6.973, 23.275], [1.413, 0.572, 23.703], [5.575, 7.48, 15.809], [5.178, 0.304, 18.433], [1.41, 3.014, 23.652], [5.347, 9.974, 16.574], [6.571, 5.207, 18.659], [4.91, 3.015, 23.656], [5.91, 3.244, 14.527], [3.163, 2.971, 21.696], [4.656, 6.778, 19.421], [6.576, 3.182, 19.508], [8.412, 5.825, 23.709], [3.41, 1.192, 18.737], [3.125, 3.925, 17.741], [1.467, 9.362, 20.04], [1.47, 4.242, 20.07], [10.164, 8.228, 21.695], [6.664, 8.227, 21.692], [6.834, 6.843, 19.794], [10.165, 6.976, 23.28], [4.914, 5.824, 23.697], [3.298, 6.723, 17.049], [10.165, 2.979, 21.695], [5.422, 2.537, 17.821], [3.165, 6.97, 23.271], [3.164, 8.223, 21.687], [10.166, 1.722, 23.276], [6.666, 0.254, 21.884], [6.665, 1.72, 23.28], [2.973, 2.94, 19.621], [7.671, 10.358, 17.683], [8.416, 0.572, 23.702], [1.414, 9.637, 22.174], [3.165, 1.72, 23.28], [10.285, 8.161, 19.572], [4.788, 3.868, 20.125], [8.414, 8.267, 23.648], [3.223, 8.155, 19.519], [4.914, 8.265, 23.645], [8.416, 3.014, 23.65], [4.914, 4.382, 22.177], [6.665, 5.502, 21.886], [8.415, 4.389, 22.18], [6.417, 1.235, 19.612], [8.969, 1.599, 18.912], [8.78, 6.931, 19.771], [1.416, 8.266, 23.646], [4.916, 9.636, 22.174], [4.753, 9.487, 19.991], [7.029, 8.816, 16.33], [1.416, 5.824, 23.704], [0.031, 4.299, 17.864], [6.659, 2.975, 21.699], [9.053, 8.226, 16.359], [3.807, 6.073, 12.249], [7.168, 9.279, 14.273], [6.921, 8.69, 12.909], [8.542, 9.711, 19.973], [5.765, 4.795, 13.369], [4.274, 2.444, 15.504], [10.125, 9.952, 18.256], [1.003, 5.419, 13.791], [3.533, 8.581, 15.842], [1.634, 1.485, 16.47], [8.76, 0.109, 18.717], [1.728, 3.96, 15.224]]}, "structure_after_r2SCAN": {"cell_angstrom": [10.5, 10.5, 29.0], "elements": "O O Si O Si Si Si O O O O Si O O O O O O O Si O Si O Si O Si Si O O Si O Si O O O O O Si O O Si O Si Si O O Si O O O O Si Si O O O Si O Si O O O O O O O O Si O Si Si O Hf O O Hf O Hf O O Hf O Hf O O O O O Hf Hf O O Hf O O O O Hf O O Hf O O O O O O O Hf Hf O O O O Hf O Hf O Hf Hf O O Hf Hf Hf O O Hf O O Hf O Hf O O O O Hf O Hf O O O O O O P O O O O Yb Yb O P O", "tags": "011100011011011010010101011011011011110001000101111110110001100010011101221111111222212112211211212112111122122121222221122211212222211122112121111111111111", "positions_angstrom": [[1.367, 3.552, 9.322], [1.449, 4.342, 11.989], [6.87, 4.866, 9.835], [4.535, 3.483, 11.346], [2.68, 0.043, 7.527], [1.785, 3.06, 7.826], [7.221, 2.867, 6.211], [3.774, 8.365, 11.02], [9.662, 9.569, 12.093], [1.906, 1.447, 7.759], [5.767, 1.12, 10.514], [3.99, 7.584, 12.428], [5.672, 4.278, 8.914], [10.264, 7.715, 14.111], [3.177, 7.974, 13.738], [3.459, 10.0, 8.873], [1.871, 1.498, 13.8], [0.466, 3.497, 6.901], [2.461, 7.602, 8.853], [1.276, 2.222, 15.137], [6.526, 1.433, 5.81], [9.631, 8.04, 12.686], [8.234, 2.994, 7.563], [7.109, 0.235, 10.555], [9.153, 5.465, 6.833], [5.018, 4.938, 11.93], [4.379, 3.0, 16.75], [6.089, 9.77, 7.044], [8.385, 1.188, 10.681], [4.953, 1.925, 11.675], [8.081, 5.749, 9.152], [0.524, 9.18, 11.224], [9.806, 3.495, 10.676], [5.876, 3.805, 6.424], [1.25, 6.646, 18.752], [8.065, 7.562, 12.506], [6.026, 5.742, 10.919], [0.903, 3.369, 10.855], [10.291, 7.312, 8.146], [7.688, 7.738, 7.621], [4.943, 3.433, 7.735], [1.187, 8.88, 16.178], [8.811, 6.591, 7.954], [9.366, 3.856, 6.681], [3.839, 0.305, 6.379], [5.849, 1.872, 13.002], [5.399, 0.698, 6.776], [1.163, 1.812, 11.253], [8.626, 2.544, 12.848], [5.613, 7.829, 12.779], [1.701, 9.931, 11.995], [9.069, 3.194, 14.279], [8.56, 2.701, 11.257], [5.242, 8.067, 8.834], [7.341, 3.604, 10.721], [10.161, 2.208, 14.971], [3.756, 8.474, 9.405], [8.5, 3.417, 5.291], [6.584, 8.789, 8.211], [3.614, 1.081, 11.882], [9.678, 4.652, 14.0], [1.533, 9.385, 7.231], [3.312, 3.668, 7.524], [7.314, 9.8, 9.26], [3.154, 9.056, 17.819], [0.505, 9.265, 9.623], [5.182, 1.82, 7.966], [0.042, 7.813, 15.747], [5.201, 4.32, 16.199], [2.074, 0.992, 12.288], [1.046, 8.33, 8.409], [0.317, 7.544, 11.647], [8.414, 9.257, 22.046], [4.916, 0.193, 23.573], [6.906, 9.709, 11.854], [1.617, -0.045, 17.845], [0.765, 6.322, 15.878], [5.261, 5.964, 17.338], [8.394, 3.647, 19.986], [6.68, 7.455, 18.022], [10.199, 2.911, 19.35], [10.161, 5.125, 21.765], [1.409, 4.006, 22.05], [3.164, -0.131, 21.762], [3.162, 5.116, 21.755], [1.119, 1.47, 19.161], [10.164, -0.126, 21.754], [7.726, 3.146, 15.184], [1.557, 5.124, 17.262], [6.663, 6.592, 23.147], [1.411, 0.191, 23.575], [5.595, 7.163, 15.759], [5.142, -0.038, 18.361], [1.409, 2.633, 23.524], [5.348, 9.625, 16.509], [6.555, 4.87, 18.591], [4.908, 2.635, 23.528], [5.912, 3.131, 14.486], [3.161, 2.591, 21.568], [4.676, 6.47, 19.351], [6.57, 2.824, 19.399], [8.41, 5.445, 23.581], [3.389, 0.87, 18.629], [3.124, 3.603, 17.664], [1.462, 9.003, 19.93], [1.461, 3.881, 19.973], [10.162, 7.848, 21.568], [6.662, 7.846, 21.564], [6.854, 6.488, 19.732], [10.163, 6.595, 23.152], [4.912, 5.443, 23.57], [3.317, 6.437, 17.035], [10.164, 2.598, 21.567], [5.422, 2.198, 17.699], [3.163, 6.59, 23.143], [3.162, 7.842, 21.559], [10.164, 1.341, 23.148], [6.664, -0.126, 21.756], [6.663, 1.339, 23.152], [2.955, 2.602, 19.517], [7.673, 10.045, 17.591], [8.414, 0.191, 23.574], [1.412, 9.256, 22.046], [3.163, 1.34, 23.152], [10.28, 7.831, 19.436], [4.78, 3.501, 20.007], [8.412, 7.887, 23.52], [3.195, 7.801, 19.389], [4.912, 7.884, 23.517], [8.414, 2.633, 23.522], [4.912, 4.002, 22.049], [6.663, 5.121, 21.758], [8.413, 4.008, 22.052], [6.372, 0.887, 19.523], [8.92, 1.292, 18.843], [8.786, 6.609, 19.688], [1.415, 7.885, 23.518], [4.914, 9.256, 22.046], [4.728, 9.138, 19.885], [7.041, 8.489, 16.298], [1.415, 5.444, 23.576], [0.048, 4.011, 17.77], [6.658, 2.594, 21.571], [9.07, 7.918, 16.407], [3.789, 5.989, 12.166], [7.211, 9.063, 14.268], [6.921, 8.579, 12.872], [8.531, 9.379, 19.864], [5.699, 4.692, 13.366], [4.267, 2.215, 15.363], [10.13, 9.696, 18.184], [1.053, 5.318, 13.765], [3.608, 8.276, 15.817], [1.638, 1.269, 16.404], [8.751, -0.197, 18.633], [1.709, 3.834, 15.287]]}, "run_times": ["melt and quench of 2 cells with the learned potential PET-MAD, 64 runs (156 atoms): 1,892 to 5,159 s each on 4 vCPUs (AMD EPYC, Intel Xeon).", "r²SCAN relaxation in VASP, 128 runs (156 atoms): 728 to 9,802 s each on 16 vCPUs (AMD EPYC, Intel Xeon).", "HSE06 single point in VASP, 4 runs (156 atoms): 1,035 to 1,265 s each on 16 vCPUs (AMD EPYC, Intel Xeon)."]}